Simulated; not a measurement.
{"series": "Mo(CO)2* → Mo(CO)* + CO*, on the clean faces of conductors", "what_changes": "the face", "about": "These values are gathered from the members' own records, and the series may have further members that aren't given here. A pair of members is compared in the methods that have both. The methods disagree on it if two put it in opposite orders, each by more than any stated margin, and it's otherwise too close to tell if one is within that margin. Signs are counted likewise. A percentage is null where the mean size is within the margin. Agreement between methods doesn't show that they're right.", "quantities": [{"quantity": "the reaction's energy, in eV", "methods_and_checks": ["Plane-wave PAW DFT. rev-vdW-DF2 made the structures and vibrations, from starts that learned potentials proposed, and r²SCAN+rVV10, optB88-vdW and RPBE are single points on those structures. optB88-vdW is close kin to rev-vdW-DF2, so their agreement shows little, and RPBE has no dispersion, so it binds large fragments too weakly. A star marks what is adsorbed. Each fragment is alone in its cell on a clean face, where a film that grows is crowded and rough. Energies are electronic, with no zero-point energy unless they say so. Against 9 binding energies of H, O and small molecules on Ru, Rh and Ir, derived from measurements, the mean absolute error was 0.33 eV (29% of the mean size) in rev-vdW-DF2, 0.49 (43%) in r²SCAN+rVV10, 0.33 (29%) in optB88-vdW and 0.29 (25%) in RPBE. In rev-vdW-DF2, all of them were too strong. RPBE's error is mostly that of NH₃ and two alkanes, which it binds too weakly or not at all. In rev-vdW-DF2, 7 differences between them of over 0.2 eV (0.61 on average) were 25% off, and 100% had the right sign. So rev-vdW-DF2 missed our pass mark (0.2 eV and 25%, with differences under 50% off and 85% right in sign). Trends between faces are barely tested. No measured case had a halogen, a precursor or a large ligand, or was on Mo or a compound. In all 26 whole reactions that were checked against tabulated enthalpies (of metal halides, carbonyls and RuO₄), all four methods put the way from the gaseous precursor to the film too far uphill, by a mean 1.6 to 1.9 eV a molecule (47% to 57% of the mean size). Their spread doesn't show this error, and how it's shared among the steps is unknown."], "members": [{"member": "Mo(110)", "rev-vdW-DF2": 0.5, "r²SCAN+rVV10": 0.55, "optB88-vdW": 0.44, "RPBE": 0.39}, {"member": "Mo(111)", "rev-vdW-DF2": 0.11, "r²SCAN+rVV10": 0.08, "optB88-vdW": 0.12, "RPBE": 0.05}, {"member": "Mo(321)", "rev-vdW-DF2": 0.27, "r²SCAN+rVV10": 0.29, "optB88-vdW": 0.29, "RPBE": 0.34}, {"member": "Mo₃Si(110)", "rev-vdW-DF2": 0.11, "r²SCAN+rVV10": 0.18, "optB88-vdW": 0.11, "RPBE": 0.12}, {"member": "Mo₅Si₃(110)", "rev-vdW-DF2": 0.0, "r²SCAN+rVV10": -0.03, "optB88-vdW": 0.03, "RPBE": 0.05}, {"member": "hexagonal MoSi₂(10-11)", "note": "Mo(CO)2* moves an atom of the slab by 1.42 Å, so it doesn't simply lie on the face as that was cut.", "rev-vdW-DF2": 0.52, "r²SCAN+rVV10": 0.56, "optB88-vdW": 0.53, "RPBE": 0.31}, {"member": "tetragonal MoSi₂(110)", "rev-vdW-DF2": 0.47, "r²SCAN+rVV10": 0.55, "optB88-vdW": 0.37, "RPBE": 0.43}, {"member": "tetragonal MoSi₂(112)", "rev-vdW-DF2": 1.2, "r²SCAN+rVV10": 1.31, "optB88-vdW": 1.2, "RPBE": 1.25}, {"member": "β-Mo₂N(001)", "note": "Mo(CO)2* moves an atom of the slab by 1.56 Å, so it doesn't simply lie on the face as that was cut.", "rev-vdW-DF2": 0.9, "r²SCAN+rVV10": 0.93, "optB88-vdW": 0.82, "RPBE": 0.86}], "agreement": {"margin": 0.05, "all methods but RPBE": {"on_each_member's_sign": {"agree": 8, "disagree": 0, "too_close_to_tell": 1}, "on_each_pair's_order": {"agree": 32, "disagree": 0, "too_close_to_tell": 4}}, "all methods": {"on_each_member's_sign": {"agree": 7, "disagree": 0, "too_close_to_tell": 2}, "on_each_pair's_order": {"agree": 29, "disagree": 2, "too_close_to_tell": 5}}, "r²SCAN+rVV10 against rev-vdW-DF2": {"on_each_member's_sign": {"agree": 8, "disagree": 0, "too_close_to_tell": 1}, "on_each_pair's_order": {"agree": 32, "disagree": 0, "too_close_to_tell": 4}, "mean_difference": 0.0378, "mean_absolute_difference_as_percent_of_the_mean_size": 11.3, "mean_absolute_difference_in_changes_between_members_as_percent_of_their_mean_size": 12.3}, "optB88-vdW against rev-vdW-DF2": {"on_each_member's_sign": {"agree": 8, "disagree": 0, "too_close_to_tell": 1}, "on_each_pair's_order": {"agree": 32, "disagree": 0, "too_close_to_tell": 4}, "mean_difference": -0.0189, "mean_absolute_difference_as_percent_of_the_mean_size": 7.6, "mean_absolute_difference_in_changes_between_members_as_percent_of_their_mean_size": 11.8}, "RPBE against rev-vdW-DF2": {"on_each_member's_sign": {"agree": 7, "disagree": 0, "too_close_to_tell": 2}, "on_each_pair's_order": {"agree": 29, "disagree": 0, "too_close_to_tell": 7}, "mean_difference": -0.0311, "mean_absolute_difference_as_percent_of_the_mean_size": 15.7, "mean_absolute_difference_in_changes_between_members_as_percent_of_their_mean_size": 22.7}}}, {"quantity": "the barrier, as the rise from the reactants to the highest of them, the top and the products, in eV", "methods_and_checks": ["Plane-wave PAW DFT. rev-vdW-DF2 made the structures and vibrations, from starts that learned potentials proposed, and r²SCAN+rVV10, optB88-vdW and RPBE are single points on those structures. optB88-vdW is close kin to rev-vdW-DF2, so their agreement shows little, and RPBE has no dispersion, so it binds large fragments too weakly. A star marks what is adsorbed. Each fragment is alone in its cell on a clean face, where a film that grows is crowded and rough. Energies are electronic, with no zero-point energy unless they say so. Against 15 barriers of small molecules on Ru, Rh, Ir and NiAl, derived from measurements (three are those of functionals that match molecular beams, one of them RPBE), the mean absolute error was 0.41 eV (46% of the mean size) in rev-vdW-DF2, 0.50 (55%) in r²SCAN+rVV10, 0.35 (39%) in optB88-vdW and 0.16 (18%) in RPBE. On average rev-vdW-DF2 put the 7 from the gas 0.56 eV (77%) too low, the 5 splittings on the surface 0.29 eV (31%) too low and the 3 recombinations 0.28 eV (22%) too high. In rev-vdW-DF2, 29 differences between them of over 0.2 eV (0.87 on average) were 58% off, and 86% had the right sign. So rev-vdW-DF2 missed our pass mark (0.2 eV and 25%, with differences under 50% off and 85% right in sign). RPBE met it. Trends between faces are barely tested. No measured case had a halogen, a precursor or a large ligand, or was on Mo or a silicide. In all 26 whole reactions that were checked against tabulated enthalpies (of metal halides, carbonyls and RuO₄), all four methods put the way from the gaseous precursor to the film too far uphill, by a mean 1.6 to 1.9 eV a molecule (47% to 57% of the mean size). Their spread doesn't show this error, and how it's shared among the steps is unknown."], "members": [{"member": "Mo(110)", "note": "The saddle's mode hardly changes the reacting Mo–C distance, so it's mainly another motion, such as a turn, a slide or an approach to the slab. ", "rev-vdW-DF2": 0.5, "r²SCAN+rVV10": 0.55, "optB88-vdW": 0.44, "RPBE": 0.39}, {"member": "Mo(111)", "note": "On a rigid slab the saddle has no imaginary mode, so its lowest one is left out of the rates.", "rev-vdW-DF2": 0.39, "r²SCAN+rVV10": 0.34, "optB88-vdW": 0.36, "RPBE": 0.28}, {"member": "Mo(321)", "note": "On a rigid slab the saddle has no imaginary mode, so its lowest one is left out of the rates.", "r²SCAN+rVV10": 0.67, "optB88-vdW": 0.62, "RPBE": 0.6}, {"member": "Mo₃Si(110)", "note": "On the lowest proposed path DFT found no saddle, and its start relaxed straight to the products. ", "r²SCAN+rVV10": 0.45, "optB88-vdW": 0.44, "RPBE": 0.58}, {"member": "Mo₅Si₃(110)", "note": "On the lowest proposed path DFT couldn't converge this step's saddle, so the barrier is only an estimate, which may be too high or too low.", "rev-vdW-DF2": 0.67, "r²SCAN+rVV10": 0.66, "optB88-vdW": 0.66, "RPBE": 0.78}, {"member": "hexagonal MoSi₂(10-11)", "note": "On the lowest proposed path DFT couldn't converge this step's saddle, so the barrier is only an estimate, which may be too high or too low. Mo(CO)2* moves an atom of the slab by 1.42 Å, so it doesn't simply lie on the face as that was cut.", "rev-vdW-DF2": 0.77, "r²SCAN+rVV10": 0.83, "optB88-vdW": 0.77, "RPBE": 0.57}, {"member": "tetragonal MoSi₂(110)", "rev-vdW-DF2": 0.74, "r²SCAN+rVV10": 0.77, "optB88-vdW": 0.63, "RPBE": 0.58}, {"member": "tetragonal MoSi₂(112)", "rev-vdW-DF2": 1.56, "r²SCAN+rVV10": 1.6, "optB88-vdW": 1.56, "RPBE": 1.51}, {"member": "β-Mo₂N(001)", "note": "Mo(CO)2* moves an atom of the slab by 1.56 Å, so it doesn't simply lie on the face as that was cut. On a rigid slab the saddle has no imaginary mode, so its lowest one is left out of the rates.", "rev-vdW-DF2": 1.07, "r²SCAN+rVV10": 1.04, "optB88-vdW": 1.0, "RPBE": 1.19}]}]}